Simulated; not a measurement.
{"formula": "K2Co(SeO3)2", "space_group": "C2/m", "property": "relaxed structure and formation energy", "method": {"name": "r²SCAN+U (U = 2.3 eV on Co)", "program": "dft", "known_error": "On oxides and halides with a U in our tests, it missed measured formation enthalpies by 0.03 eV per atom and volumes by 1% on average. Its competing phases and elements may have used one too. Put on one zero, their energies agreed within 0.13 meV per atom in nine of ten, but about one magnetic run in fifty ended in another state."}, "notes": ["A learned potential took the relaxation's first steps, and DFT finished it. No distortion of lower symmetry was looked for, except any that an order of spins or orbitals brings, so the crystal may be unstable against one.", "The hull is built from a list of measured and predicted phases of these elements, in the same method. Most of those were relaxed by a learned potential and then loosely by DFT, which in a few left the potential's cell as it was.", "The energies of the metals with a U, and of O₂, F₂ and Cl₂, each have a shift that is fitted to measured formation enthalpies.", "A label such as O1 counts that element's sites, in the structure's order.", "The formation energy is relative to bcc K, Co's fitted energy, trigonal Se and O₂'s fitted energy.", "Its gap is called direct or indirect in the zone of the magnetic cell, which is twice as large as the crystal's primitive cell and folds its bands.", "In our tests on oxides, the gap in r²SCAN with a U missed measured ones by 0.5 eV on average, and was about as often too wide as too narrow.", "r²SCAN+U can choose the wrong magnetic order, or give one to a crystal that really has none."], "caution": "Some of these results are doubtful; see the notes after them.", "values": {"formation_energy_eV_per_atom": -1.457, "energy_above_hull_meV_per_atom": 0, "band_gap_eV": 3.75, "gap_is_direct": true, "least_direct_gap_eV": 3.75, "density_g_per_cm3": 3.98, "volume_Å3_per_atom": 14.85, "magnetic_order": "antiferromagnetic", "kind_of_order_is_decided_in_this_method": true, "net_moment_μB_per_formula_unit": 0.0, "dimensions_of_bonding": 3, "is_polar": false, "nearest_neighbours_Å": {"Se–O": 1.7, "Co–O": 2.13, "K–O": 2.75}, "neighbours": {"K": "9 O at 2.75 to 3.03 Å and 1 Se at 3.24 Å [3 more Se at 3.72 to 3.73 Å]", "Co": "6 O (4 at 2.13 and 2 at 2.18 Å) [CoO₆ octahedron, angles 83 to 97°]", "Se": "3 O at 1.70 Å and 1 K at 3.24 Å", "O1": "1 Se at 1.70 Å, 1 Co at 2.18 Å (Se–O–Co 114°) and 3 K (1 at 2.75 and 2 at 3.00 Å)", "O2": "1 Se at 1.70 Å, 1 Co at 2.13 Å (Se–O–Co 115°) and 3 K (1 at 2.77, 1 at 3.01 and 1 at 3.03 Å)"}, "shortest_distances_of_other_pairs_Å": {"K–K": 3.35, "K–Co": 3.6}, "lowest_mixture_of_other_formulas": [{"formula": "K2Co2(SeO3)3", "space_group": "P6_3mc", "share_of_atoms": 0.727, "formation_energy_eV_per_atom": -1.352, "structure_is_from": "the Materials Project"}, {"formula": "K2SeO3", "space_group": "P-3", "share_of_atoms": 0.273, "formation_energy_eV_per_atom": -1.679, "structure_is_by_analogy": true}], "energy_above_that_mixture_meV_per_atom": -16}, "structure": {"cell": {"a": 9.587, "b": 5.515, "c": 6.942, "beta": 117.13}, "sites": [["K", "4i", 0.1939, 0, 0.5824], ["Co", "2a", 0, 0, 0], ["Se", "4i", 0.3696, 0, 0.107], ["O", "4i", 0.2496, 0, 0.2266], ["O", "8j", 0.0104, 0.2579, 0.7785]], "relaxed_in": "r²SCAN+U (U = 2.3 eV on Co)", "before_relaxation": {"source": "a calculated one from the Materials Project", "space_group": "C2/m", "cell": {"a": 9.682, "b": 5.613, "c": 7.116, "beta": 117.64}, "sites": [["K", "4i", 0.1944, 0, 0.5837], ["Co", "2a", 0, 0, 0], ["Se", "4i", 0.3685, 0, 0.1058], ["O", "4i", 0.2435, 0, 0.219], ["O", "8j", 0.0121, 0.2573, 0.7774]]}}, "notes_on_the_results": {"notes": ["The crystal's structure is within 0.1 Å of space group R-3m.", "Through its 6 O, Co shares corners with 6 Se. Through its 3 O, Se shares corners with 3 Co. That count leaves out K.", "No other structure of this formula was found to lie lower.", "Occupations of the d shells' natural orbitals, out of 1 for each spin, with U = 2.3 eV on Co: Co, majority 1.00 × 3, 0.99 × 2 and minority 1.00, 0.99, 0.11, 0.10, 0.03.", "The electrons with a U may settle in several states, and this is the lowest that a search found in this cell. The orbitals with a U have less symmetry than the starting structure, and the atoms were free to follow."]}, "run_times": {"relaxation_and_ground_state": ["r²SCAN+U single point, 12 runs: from 9 s (11 atoms, 60 k-points, light settings) to 47 s (11 atoms, 80 k-points, spin-polarised) on 4 vCPUs (AMD EPYC), summing to 4.4 min.", "r²SCAN+U single point, 5 runs (22 atoms, spin-polarised, light settings): from 12 s (30 k-points) to 13 s (32 k-points) on 16 vCPUs (AMD EPYC), summing to 63 s.", "r²SCAN+U search for the lowest filling of the orbitals, 3 runs (spin-polarised, light settings): from 35 s (22 atoms, 8 k-points) to 71 s (11 atoms, 16 k-points) on 4 vCPUs (AMD EPYC), summing to 2.8 min.", "r²SCAN+U relaxation, 6 runs (spin-polarised): from 9 s (11 atoms, 60 k-points, 2 steps) to 60 s (22 atoms, 160 k-points, 2 steps) on 16 vCPUs (AMD EPYC), summing to 3.8 min.", "r²SCAN+U single point with band energies, 2 runs (22 atoms, 160 k-points, spin-polarised): 36 s (bands at 14 k-points) and 51 s (bands at 112 k-points) on 16 vCPUs (AMD EPYC).", "Together these used 2.1 vCPU-hours."]}}